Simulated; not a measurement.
{"step": "PO* → O* + P*", "face": "Pt(111)", "about": "Part of a network of reactions for the thermal atomic layer deposition of Pt on itself. The slab was cut from the crystal at rev-vdW-DF2's lattice (a = 3.954 Å), and is 6.8 Å thick, with its lowest 50% of atoms held. In rev-vdW-DF2's tests of this slab with Cl, CO and an adatom, a finer k-mesh than the energies' moved an energy of adsorption by up to 0.02 eV (1.5%), a wider cell (where the site was the same) by 0.03 eV (1.7%), and more held layers by 0.04 eV (2.7%), where the percentages are of those energies' mean size.", "method": "Plane-wave PAW DFT in our DFT code. rev-vdW-DF2 made the structures and vibrations, from starts that learned potentials proposed, and r²SCAN+rVV10, optB88-vdW and RPBE are single points on those structures. optB88-vdW is close kin to rev-vdW-DF2, so their agreement shows little, and RPBE has no dispersion, so it binds large fragments too weakly. A star marks what is adsorbed. Each fragment is alone in its cell on a clean face, where a film that grows is crowded and rough. Energies are electronic, with no zero-point energy unless they say so. The slab is Pt76, with its lowest 38 atoms held, in a cell of 1.29 nm² by 22.5 Å, with a dipole correction. Its k-mesh is 2×2 shifted for structures and 3×3 shifted for energies, which are extrapolated from a Gaussian smearing of 0.2 eV. Each energy had a search for lower electronic states. rev-vdW-DF2's also tested for a magnet, and the other methods have spin only where it found one. Wavenumbers are with the slab held still, so by the reduced mass the stretch of a bond to one of its atoms is too low, by up to about half where that atom is much the lighter. Reactants and products are each at their lowest found, and apart, from runs that aren't among those timed here. Atoms count as bonded within 1.22 times the sum of their covalent radii plus 0.1 Å, and hollows of different stacking aren't told apart.", "search": "The learned potential PET-MAD began 18 scans and 40 guesses with the bonds half made, and refined the lowest, which it also tried at 24 other places. Another learned potential climbed from 32 copies of the lowest tops. DFT tried 3 of the lowest paths, and a lower one may exist. Moves between sites and conformers are taken to be faster than the step. One calculator jumped between all these structures, which is the likely cause of any warning on its trajectory's energy.", "known_errors": ["Against 15 barriers of small molecules on Ru, Rh, Ir and NiAl, derived from measurements (three are those of functionals that match molecular beams, one of them RPBE), the mean absolute error was 0.41 eV (46% of the mean size) in rev-vdW-DF2, 0.50 (55%) in r²SCAN+rVV10, 0.35 (39%) in optB88-vdW and 0.16 (18%) in RPBE. On average rev-vdW-DF2 put the 7 from the gas 0.56 eV (77%) too low, the 5 splittings on the surface 0.29 eV (31%) too low and the 3 recombinations 0.28 eV (22%) too high. In rev-vdW-DF2, 29 differences between them of over 0.2 eV (0.87 on average) were 58% off, and 86% had the right sign. So rev-vdW-DF2 missed our pass mark (0.2 eV and 25%, with differences under 50% off and 85% right in sign). RPBE met it. Trends between faces are barely tested. No measured case had a halogen, a precursor or a large ligand, or was on Mo or a silicide.", "No measured case had B, Si, P, a bare cluster or a C–C scission, and the error in an energy of formation grows with each atom.", "A random 162 steps were searched again on PET-MAD alone, about three times as hard and from another seed. In rev-vdW-DF2 its top was over 0.1 eV lower (about 14% of a typical barrier) in 24, and that much higher in 11. Only 10 of the lower ones were converged saddles that lead to the products, and those were at most 0.5 eV lower.", "As a test of the program alone, VASP made r²SCAN+rVV10 single points on the same structures for 1099 steps of smaller fragments without spin. Its barriers differed from our DFT code's by a mean 0.004 eV (0.6% of their mean size), and by at most 0.03."], "outcome": "The top is a saddle that was converged on DFT's forces, with a negative curvature along its mode. DFT relaxations from its two sides gave the structures before and after it. Those could stop at 0.05 eV/Å, so either may be a shelf and no true minimum.", "top_above_the_reactants_eV": {"rev-vdW-DF2": 2.15, "r²SCAN+rVV10": 2.33, "optB88-vdW": 2.18, "RPBE": 2.46, "range": "0.31 eV, 14% of their mean size (0.18 eV without RPBE)"}, "reaction_energy_eV": {"rev-vdW-DF2": 1.03, "r²SCAN+rVV10": 1.0, "optB88-vdW": 1.06, "RPBE": 1.38, "range": "0.38 eV, 34% of their mean size (0.06 eV without RPBE)", "signs": "agree"}, "rates": {"about": "By transition-state theory, at kT/h over the highest in free energy of the top and the two sides, with no tunnelling, diffusion or count of equivalent paths. Where two fragments meet, a constant is per site, and is to be multiplied by both coverages. The adsorbate's atoms vibrate harmonically on a rigid slab, with imaginary modes and those under 50 cm⁻¹ raised to that, which understates the entropy of what is loosely bound.", "°C": [200, 300, 400], "forward": {"rev-vdW-DF2_zero_point_change_to_the_top_eV": -0.05, "rev-vdW-DF2_prefactor_over_the_top_at_300_°C_per_s": "3.3e+12", "log10_rate_constant_per_s": {"rev-vdW-DF2": [-9.9, -6.0, -3.2], "r²SCAN+rVV10": [-11.8, -7.5, -4.5], "optB88-vdW": [-10.2, -6.2, -3.4], "RPBE": [-13.2, -8.7, -5.5], "range": [3.3, 2.7, 2.3], "range_without_RPBE": [1.9, 1.5, 1.3]}}, "backward": {"rev-vdW-DF2_zero_point_change_to_the_top_eV": -0.03, "rev-vdW-DF2_prefactor_over_the_top_at_300_°C_per_s": "1.0e+13", "log10_rate_constant_per_s": {"rev-vdW-DF2": [1.4, 3.4, 4.9], "r²SCAN+rVV10": [-0.9, 1.6, 3.3], "optB88-vdW": [1.4, 3.4, 4.9], "RPBE": [1.8, 3.8, 5.2], "range": [2.7, 2.2, 1.9], "range_without_RPBE": [2.3, 1.8, 1.6]}}}, "in_rev-vdW-DF2": {"apart": {"PO*": "P to 3 Pt", "O*": "O to 3 Pt", "P*": "P to 3 Pt"}, "along_the_path": {"before": {"eV_against_the_top_on_the_structures_mesh": -1.32, "parting_O1–P2_Å": 1.56, "bonded": "O to 1 Pt; P to 3 Pt"}, "top": {"eV_against_the_top_on_the_structures_mesh": 0.0, "parting_O1–P2_Å": 2.21, "bonded": "O to 2 Pt; P to 3 Pt"}, "after": {"eV_against_the_top_on_the_structures_mesh": -0.8, "parting_O1–P2_Å": 3.18, "bonded": "O to 3 Pt; P to 3 Pt"}}, "at_the_top": {"bonds_to_the_slab_Å": {"O1–Pt(s)": [2.01, 2.13], "P2–Pt(s)": [2.25, 2.32, 2.35]}, "own_bonds_Å": {"O1–P2": 2.21}, "bader_charge_e": -0.13, "bader_charges_e": {"O1": -0.71, "P2": 0.58}, "work_function_eV": {"clean": 5.95, "with_it": 5.89}, "d_band_centre_of_the_bonded_atoms_when_clean_eV": -2.18, "largest_move_of_a_slab_atom_Å": 0.18, "wavenumbers_cm-1": "242i 188 262 310 359 438", "structure_Å": "O1 0.00 0.00 1.51; P2 0.07 -2.21 1.64; Pt(s) -1.18 -1.03 0.07; Pt(s) 1.31 0.60 0.10; Pt(s) -0.71 -3.87 0.16; Pt(s) 1.66 -2.20 0.05"}}, "run_times": ["a search for a fragment's poses with the learned potential PET-MAD (78 atoms): 280 s on 16 vCPUs (AMD EPYC).", "a search for a step's saddles with the learned potential PET-MAD (78 atoms): 1,021 s on 16 vCPUs (AMD EPYC).", "rev-vdW-DF2 search for a saddle and its ends in our DFT code, with the learned potential PET-MAD choosing the steps, 2 runs (78 atoms): 503 to 3,088 s each on 16 vCPUs (Intel Xeon).", "rev-vdW-DF2 relaxation of a slab in our DFT code (76 atoms): 85 s on 16 vCPUs (Intel Xeon).", "rev-vdW-DF2 single point on a slab in our DFT code, with a search for lower electronic states, 3 runs (76 to 78 atoms): 46 to 532 s each on 16 vCPUs (AMD EPYC, Intel Xeon).", "r²SCAN+rVV10 single point on a slab in our DFT code, with a search for lower electronic states, 2 runs (76 to 78 atoms): 208 to 340 s each on 16 vCPUs (AMD EPYC, Intel Xeon).", "optB88-vdW single point on a slab in our DFT code, with a search for lower electronic states, 2 runs (76 to 78 atoms): 65 to 71 s each on 16 vCPUs (AMD EPYC).", "RPBE single point on a slab in our DFT code, with a search for lower electronic states, 2 runs (76 to 78 atoms): 52 to 78 s each on 16 vCPUs (AMD EPYC).", "searches for saddles and their ends with a learned potential, and not DFT (78 atoms): 13 s on one shared H100.", "rev-vdW-DF2 force constants of an adsorbate by finite differences in our DFT code (78 atoms): 392 s on 16 vCPUs (AMD EPYC)."]}